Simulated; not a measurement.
{"formula": "LaFe2Al10", "space_group": "Cmcm", "property": "altermagnetism and spin splitting", "method": {"name": "r²SCAN", "program": "The DFT code and BoltzTraP2 26.3.1", "known_error": "Its classing of a given order agreed with a second analysis for all 137 antiferromagnets in our tests, and r²SCAN overstated the largest splitting by 40% in the one metal that we set against photoemission (Yang et al., arXiv:2405.12575)."}, "notes": ["The remaining notes are on the crystal's structure and ground state.", "r²SCAN puts the magnetic metals Cr, Fe and Co too low in energy beside many of their compounds, so one that has been made can seem unstable, most of all where that element is among its competing phases.", "r²SCAN can give a metal moments that are too large, or that the real one lacks, and can choose the wrong order."], "values": {"is_altermagnet": true, "largest_spin_moment_within_a_sphere_μB": 1.3, "wave_type": "d", "mean_splitting_in_the_top_1_eV_of_filled_states_eV": 0.04, "mean_splitting_in_the_bottom_1_eV_of_empty_states_eV": 0.046, "largest_spin_polarisation_of_a_current_percent": 18, "is_clearly_below_other_sorts_of_order": false, "best_other_order_less_best_altermagnet_meV_per_magnetic_atom": -18}, "structure": {"cell": {"a": 8.984, "b": 10.202, "c": 9.042}, "sites": [["La", "4c", 0, 0.1212, 0.25], ["Fe", "8d", 0.25, 0.25, 0], ["Al", "8e", 0.2303, 0, 0], ["Al", "8f", 0, 0.1658, 0.5995], ["Al", "8f", 0, 0.3779, 0.0531], ["Al", "8g", 0.1483, 0.6273, 0.25], ["Al", "8g", 0.231, 0.3608, 0.25]], "relaxed_in": "r²SCAN", "starting_structure": "a calculated one from the Materials Project"}, "ground_state": {"method": "r²SCAN", "program": "dft", "energy_above_hull_meV_per_atom": 8, "magnetic_order": "antiferromagnetic"}, "notes_on_the_results": {"notes": ["In the calculated order, spins are parallel out to 4.49 Å, and opposed in all of the Fe–Fe pairs at 4.52 Å and in none at 5.10 Å. The real crystal's pattern can be another.", "It is an altermagnet, of d-wave type. No translation or inversion takes one spin's atoms to the other's, but a twofold rotation does. So the two spins' bands are split, with a sign that changes across two surfaces through Γ. Of the orders that were searched, the best that isn't an altermagnet lies 15 meV per Fe higher. An order that alternates from cell to cell is no altermagnet. For each of the 5 distinct ways to double the cell, the one that is most like this order was also run, with no atom moved from this order's own relaxed structure. The lowest of those, which alternates across the (010) planes, lies 18 meV per Fe lower. The energy that is given for the best other order counts the lowest of the doubled cells too.", "The splittings leave out spin–orbit coupling, and are between each band and the same band of the other spin at its k-point. A mean splitting is over a mesh of 251 k-points that is skewed to keep off the planes where symmetry allows no splitting. The largest splitting found in the top 1 eV of the filled states is 0.26 eV, between −0.94 and −0.68 eV from the Fermi level, at a point near k = (0, 0.75, 0.25). Bands are paired in order of energy, which understates a splitting where they cross. By BoltzTraP2, at 300 K and with one relaxation time for both spins, a current is polarised by up to 18%, one way roughly along [0 3 2] and the other way roughly along [0 3 −2]. Here k is in the reciprocal axes of the conventional cell."]}, "run_times": {"this_property": ["r²SCAN single point with band energies (26 atoms, 240 k-points, bands at 125 k-points, spin-polarised): 68 s on 16 vCPUs (AMD EPYC).", "BoltzTraP2, band interpolation and Boltzmann transport for one spin (26 atoms, 9 bands, 150 irreducible k-points): 3 s on 16 vCPUs (AMD EPYC).", "r²SCAN single point, 6 runs (spin-polarised): from 32 s (26 atoms, 128 k-points) to 1.9 min (52 atoms, 64 k-points) on 16 vCPUs (AMD EPYC), summing to 7.2 min.", "Together these used 2.2 vCPU-hours."]}}